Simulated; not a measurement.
{"formula": "Ba2SrZn3F12", "space_group": "R-3m", "property": "band gap", "method": {"name": "HSE06, without phonons or spin–orbit coupling, but for the values that name the coupling", "program": "dft"}, "values": {"band_gap_eV": 7.0, "gap_type": "direct", "valence_top_at": "Γ", "conduction_bottom_at": "Γ", "least_direct_gap_eV": 7.0, "band_gap_with_spin_orbit_eV": 6.99}, "structure": {"cell": {"a": 7.326, "c": 16.878}, "sites": [["Ba", "6c", 0, 0, 0.3885], ["Sr", "3a", 0, 0, 0], ["Zn", "9d", 0.5, 0, 0.5], ["F", "18h", 0.1363, 0.8637, 0.1372], ["F", "18h", 0.141, 0.859, 0.7153]], "relaxed_in": "r²SCAN", "starting_structure": "a calculated one from the Alexandria database"}, "ground_state": {"method": "r²SCAN", "program": "dft", "energy_above_hull_meV_per_atom": 70, "band_gap_eV": 5.31, "magnetic_order": "none"}, "notes_on_the_results": {"notes": ["The gap with spin–orbit coupling is HSE06's, less the 0.01 eV that the coupling takes from the gap in r²SCAN on this structure."], "on_the_method": {"known_error": "In our tests on 19 halides to which it gave over 6 eV, HSE06 was 2 eV narrower than the measured gap on average."}}, "run_times": {"this_property": ["HSE06 single point with band energies (18 atoms, 3×3×3 k-mesh, bands at 3 k-points): 20 s on 16 vCPUs (AMD EPYC).", "r²SCAN+SOC single point with band energies (18 atoms, 50 k-points, with a search for the band edges over many further k-points): 16 s on 16 vCPUs (AMD EPYC).", "Together these used 9.6 vCPU-minutes.", "Of these, the runs added for a study of the band edges with spin–orbit coupling (methods run: r²SCAN+SOC) used 4.3 vCPU-minutes.", "A calculation may also rest on runs that weren't added for it."]}}